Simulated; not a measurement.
{"formula": "PbS", "space_group": "Fm-3m", "property": "the electronic permittivity and Born charges in a chosen functional, on the same structure", "method": {"name": "the electrons' response, starting from the crystal as relaxed in r²SCAN+rVV10", "program": "our DFT code", "settings": {"functional": "r2scan"}, "run_in": "r²SCAN", "as_run": ["Our DFT code calculated the response to a field by perturbation theory in r²SCAN, on the structure from r²SCAN+rVV10."], "by_quantity": ["birefringence: r²SCAN, on the structure from r²SCAN+rVV10, of the electrons alone, at long wavelengths; in size", "electronic permittivity: r²SCAN, on the structure from r²SCAN+rVV10", "refractive index: r²SCAN, on the structure from r²SCAN+rVV10, of the electrons alone, at long wavelengths"], "in_general": "Perturbation theory in the chosen functional, with no U, gives the electrons' response to a uniform field, with local fields and exchange and correlation. The structure and magnetic order stay the ground state's, so a difference between functionals is the electrons' alone. Against about 20 crystals' measurements, the mean permittivity in PBEsol was typically 10% high, in r²SCAN 4% high and in HSE06 2% off, more at narrow gaps. Our DFT code, or in a repeat VASP, gives the permittivity and the Born charges, and our own scripts impose the crystal's symmetry and the charges' sum rule, and take square roots for the indices."}, "notes": ["Our DFT code calculated the response to a field by perturbation theory in r²SCAN, on the structure from r²SCAN+rVV10."], "structure": {"cell": {"a": 5.941}, "sites": [["Pb", "4a", 0, 0, 0], ["S", "4b", 0.5, 0.5, 0.5]], "relaxed_in": "r²SCAN+rVV10", "starting_structure": "a measured one from the Crystallography Open Database"}, "values": {"electronic_permittivity_in_r²SCAN": 14.36, "refractive_index_in_r²SCAN": 3.789, "birefringence_in_r²SCAN": 0}, "notes_on_the_results": {"notes": ["Electronic permittivity ε∞, with the ions held: 14.36. Well below the gap and above the vibrations, the mean gives a refractive index of 3.789.", "Born charges in e, as means over directions: Pb +4.47, S −4.47."]}, "run_times": {"this_calculation": ["Our DFT code, r²SCAN single point (2 atoms, 9×9×9 k-mesh): 3 s on 4 vCPUs (Intel Xeon).", "Our DFT code, r²SCAN DFPT permittivity and Born charges with their ground state (2 atoms, 9×9×9 k-mesh, 12×12×12 non-uniform k-mesh for the field's response in a reduced basis): 71 s on 4 vCPUs (Intel Xeon).", "Together these used 4.9 vCPU-minutes."]}}